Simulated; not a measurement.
{"formula": "SrMo6Se4S4", "space_group": "P1", "property": "surface energy and work function", "of": {"face": "(0 0 1)", "terminations": ["half a plane of Sr, with Se at 0.82 Å and MoSeS at 1.70 Å beneath it as cut", "half a plane of Sr, with Se at 0.81 Å and MoS at 1.70 Å beneath it as cut"]}, "method": {"name": "r²SCAN on a slab", "program": "dft", "known_error": "In our r²SCAN tests, work functions were 0.2 eV too low on average and up to 0.7 (37 faces of 16 crystals), and five elements' mean surface energies within 21% of measurement; compounds' are untested."}, "notes": ["The surface stress is rough: in our test on one face of a metal, it went from 0.8 to 1.9 N/m with the mesh and the thickness.", "The cut leaves half of one plane on each side, and a face that ends in a whole plane can have very different values.", "The slab's two sides differ, so its energy and stress are their means, and any pair of numbers is in the order of the terminations.", "The slab is bare and stoichiometric. A learned potential (PET-OMat) chose its cut and starting positions, from which r²SCAN relaxed it, with its middle held. A reconstruction may have been missed, and no other thickness was tried."], "caution": "The crystal's structure or ground state is in some doubt; see the notes after the results.", "values": {"mean_surface_energy_J_per_m2": 0.54, "work_function_eV": [4.05, 3.99], "mean_tensile_surface_stress_averaged_over_directions_N_per_m": 0.2, "outer_atoms_move_out_from_slab_middle_A": [{"Sr": -0.72}, {"Sr": -0.63}]}, "structure": {"cell": {"a": 6.798, "b": 6.747, "c": 6.751, "alpha": 91.43, "beta": 89.99, "gamma": 91.03}, "sites": [["Sr", "1a", 0, 0, 0], ["Mo", "1a", 0.2516, 0.4013, 0.4433], ["Mo", "1a", 0.4427, 0.546, 0.7541], ["Mo", "1a", 0.4653, 0.7489, 0.4205], ["Mo", "1a", 0.5783, 0.2229, 0.5799], ["Mo", "1a", 0.599, 0.4277, 0.2478], ["Mo", "1a", 0.7824, 0.5723, 0.5609], ["Se", "1a", 0.1436, 0.733, 0.6195], ["Se", "1a", 0.2715, 0.5961, 0.1217], ["Se", "1a", 0.3931, 0.1007, 0.252], ["Se", "1a", 0.7672, 0.3757, 0.8806], ["S", "1a", 0.2687, 0.2238, 0.7422], ["S", "1a", 0.639, 0.8632, 0.7285], ["S", "1a", 0.7754, 0.7454, 0.2582], ["S", "1a", 0.888, 0.2612, 0.3891]], "relaxed_in": "r²SCAN", "starting_structure": "a guess, made by putting other elements into another crystal's structure, and relaxing or resizing it with learned potentials", "slab": {"atoms": 60, "thickness_A": 13.5, "surface_cell": {"a": 6.8, "b": 13.49, "gamma": 91.0}}}, "ground_state": {"method": "r²SCAN", "program": "dft", "energy_above_hull_meV_per_atom": 0, "magnetic_order": "none"}, "notes_on_the_results": {"notes": ["The cut breaks 4.4 Mo–Se (2.75 to 2.76 Å), 4.4 Sr–S (2.89 to 3.23 Å) and 4.4 Sr–Se (3.13 to 3.44 Å) bonds per nm², for the two new faces together.", "Another cut of this face gives 0.56 J/m², as the mean of its two sides.", "The remaining notes are on the crystal's structure and ground state.", "The ground state's bands, in r²SCAN, touch or overlap only slightly, and that functional can close a real gap."]}, "run_times": {"this_property": ["The learned potential PET-OMat, first guess at the structure, which DFT may not use (15 atoms): 9 s on 4 vCPUs (AMD EPYC).", "The learned potential PET-OMat, screening and relaxations of candidate slabs, 3 runs (at most 112 atoms): from 67 s (1 face) to 4.8 min (14 faces) on 16 vCPUs (AMD EPYC), summing to 7.2 min.", "r²SCAN relaxation in a fixed cell, 5 runs (cell with vacuum): from 2.1 min (30 atoms, 36 k-points, 8 steps) to 4.9 min (60 atoms, 18 k-points, 9 steps) on 16 vCPUs (Intel Xeon), summing to 17 min.", "r²SCAN single point, 10 runs: from 45 s (15 atoms, 672 k-points) to 6.5 min (60 atoms, 40 k-points, cell with vacuum) on 16 vCPUs, summing to 23 min.", "Together these used 13 vCPU-hours.", "These runs were for 5 cuts of its faces together."]}}